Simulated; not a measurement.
{"formula": "La2Ni4Ga3Ge", "space_group": "P-4m2", "property": "relaxed structure and formation energy", "method": {"name": "r²SCAN", "program": "dft", "known_error": "On alloys and other crystals with few anions or none in our tests, it missed measured formation enthalpies by 0.05 eV per atom and volumes by 1.5% on average. Its competing phases and elements may have used any of our builds. Put on one zero, their energies agreed within 0.13 meV per atom in nine of ten, but about one magnetic run in fifty ended in another state."}, "notes": ["A learned potential took the relaxation's first steps, and DFT finished it. No distortion of lower symmetry was looked for, except any that an order of spins or orbitals brings, so the crystal may be unstable against one.", "The hull is built from a list of measured and predicted phases of these elements, in the same method. Most of those were relaxed by a learned potential and then loosely by DFT, which in a few left the potential's cell as it was.", "In our tests the cohesive energies of 22 transition metals missed by 0.4 eV per atom on average, and a compound carries its elements' errors in proportion.", "The states at the Fermi level are averaged over about 0.1 eV.", "A label such as Ni1 counts that element's sites, in the structure's order.", "Our list of phases has no other structure of this formula, so none was compared."], "values": {"formation_energy_eV_per_atom": -0.592, "energy_above_hull_meV_per_atom": 24, "cohesive_energy_eV_per_atom": 4.48, "band_gap_eV": 0.0, "states_at_fermi_level_per_eV_per_atom": 0.66, "unenhanced_sommerfeld_coefficient_mJ_per_K2_per_mol_of_atoms": 1.55, "density_g_per_cm3": 7.63, "volume_Å3_per_atom": 17.28, "magnetic_order": "none", "list_of_orders": [{"order": "parallel spins (0.2 μB on Ni)", "energy_meV_per_magnetic_atom": -1.6}, {"order": "no moments", "energy_meV_per_magnetic_atom": 0}], "dimensions_of_bonding": 3, "is_polar": false, "nearest_neighbours_Å": {"Ni–Ga": 2.41, "Ni–Ge": 2.44, "La–Ni": 3.19}, "neighbours": {"La": "8 Ni (4 at 3.19 and 4 at 3.23 Å), 6 Ga (2 at 3.22 and 4 at 3.24 Å) and 2 Ge at 3.22 Å", "Ni1 and Ni2": "4 Ga at 2.41 Å, 4 Ni at 3.00 Å and 4 La at 3.19 Å", "Ni3": "3 Ga (2 at 2.44 and 1 at 2.46 Å), 2 Ge at 2.44 Å and 4 La at 3.23 Å", "Ga1": "4 Ni at 2.44 Å, 4 Ge at 3.00 Å and 4 La at 3.22 Å", "Ga2": "5 Ni (4 at 2.41 and 1 at 2.46 Å) and 4 La at 3.24 Å", "Ge": "4 Ni at 2.44 Å, 4 Ga at 3.00 Å and 4 La at 3.22 Å"}, "shortest_distances_of_other_pairs_Å": {"Ga–Ga": 3.77}, "lowest_mixture_of_other_formulas": [{"formula": "LaNi2GaGe", "space_group": "P4/nmm", "share_of_atoms": 0.5, "formation_energy_eV_per_atom": -0.657, "structure_is_by_analogy": true}, {"formula": "LaNiGa2", "space_group": "Cmmm", "share_of_atoms": 0.2, "formation_energy_eV_per_atom": -0.672, "structure_is_from": "the Materials Project"}, {"formula": "LaNi2Ga3", "space_group": "Cmcm", "share_of_atoms": 0.15, "formation_energy_eV_per_atom": -0.612, "structure_is_by_analogy": true}, {"formula": "LaNi4Ga", "space_group": "Cmmm", "share_of_atoms": 0.15, "formation_energy_eV_per_atom": -0.408, "structure_is_by_analogy": true}], "energy_above_that_mixture_meV_per_atom": 24}, "structure": {"cell": {"a": 4.237, "c": 9.625}, "sites": [["La", "2g", 0, 0.5, 0.2482], ["Ni", "1a", 0, 0, 0], ["Ni", "1b", 0.5, 0.5, 0], ["Ni", "2g", 0, 0.5, 0.6256], ["Ga", "1c", 0.5, 0.5, 0.5], ["Ga", "2g", 0, 0.5, 0.8808], ["Ge", "1d", 0, 0, 0.5]], "relaxed_in": "r²SCAN", "before_relaxation": {"source": "a calculated one from the Alexandria database", "space_group": "P-4m2", "cell": {"a": 4.277, "c": 9.646}, "sites": [["La", "2g", 0, 0.5, 0.2472], ["Ni", "1a", 0, 0, 0], ["Ni", "1b", 0.5, 0.5, 0], ["Ni", "2g", 0, 0.5, 0.6262], ["Ga", "1c", 0.5, 0.5, 0.5], ["Ga", "2g", 0, 0.5, 0.8805], ["Ge", "1d", 0, 0, 0.5]]}}, "notes_on_the_results": {"notes": ["The formation energy is relative to double hcp La, ferromagnetic fcc Ni, α-Ga and diamond Ge.", "This is the lowest state found from eight collinear starts. The list's distances and energies, per magnetic atom, are from rougher runs with fewer k-points, on the structure relaxed from parallel spins. With the two compared states relaxed and with the full k-points, none of them keeps its moments. The atoms that count as magnetic here are half of the Ni."]}, "run_times": {"relaxation_and_ground_state": ["The learned potential PET-OMat, first guess at the structure, which DFT may not use (10 atoms): 9 s on 4 vCPUs (Intel Xeon).", "r²SCAN single point, 12 runs: from 11 s (10 atoms, 216 k-points, light settings) to 75 s (20 atoms, 100 k-points, spin-polarised, light settings) on 4 vCPUs (AMD EPYC), summing to 5.8 min.", "r²SCAN single point, 4 runs (20 atoms, spin-polarised): from 32 s (288 k-points) to 87 s (108 k-points, light settings) on 16 vCPUs (AMD EPYC), summing to 3.2 min.", "r²SCAN relaxation (10 atoms, 216 k-points, 6 steps): 39 s on 4 vCPUs (AMD EPYC).", "r²SCAN single point with band energies (10 atoms, 256 k-points, bands at 144 k-points): 14 s on 16 vCPUs (AMD EPYC).", "Together these used 82 vCPU-minutes."]}}